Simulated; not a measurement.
{"formula": "Y5AgAu2", "space_group": "I4/mcm", "property": "orbital make-up of the electronic states", "method": {"name": "r²SCAN, with Löwdin's projections of the states", "program": "our DFT code", "known_error": "In our tests on 61 crystals, our DFT code and VASP agreed within 0.05 eV on a centre and 1 point on a share nine times in ten, but another choice of orbitals often changes a share by 10 to 60% of itself, and typically moves a centre by 0.1 eV, or by 0.3 for an early metal's d and 0.7 for a metal's p."}, "notes": ["Our DFT code projects the states on free atoms' orbitals, made orthogonal by Löwdin's method, and our own script averages over energy, so counts and shares are approximate.", "A shell's centre is the mean energy of the middle 80% of its filled states, over all its element's atoms, and its marks are the means around their 10% and 90% points. Its count includes its share of the bonds, so a formally empty shell has one too.", "Energies are from the Fermi level, and states are counted down to −12 eV, or −17 for Y 4d. A shell may have gaps between its marks, so its centre is a mean and needn't be a level. Weight in a distant band can pull a mark far out, and the centre too.", "Densities of states are of both spins, and are converged to about 5%, except beside narrow peaks and in dips. Those at the Fermi level are averaged over about 0.1 eV, so beside a steep edge they take in its tail.", "The rest of the states lies in shells that aren't named, such as most elements' outer s, or in no orbital, as between the atoms. Most metals' empty p shells aren't projected on, so their neighbours' counts and shares take in part of that weight.", "The d shell of Y is wide enough to take in part of the neighbours' states, so its weight in the filled states and at the Fermi level can be too high.", "These states are calculated without spin–orbit coupling, which would split Au 5d."], "caution": "The crystal's structure or ground state is in some doubt; see the notes after the results.", "structure": {"cell": {"a": 8.112, "c": 12.763}, "sites": [["Y", "4c", 0, 0, 0], ["Y", "16l", 0.1595, 0.6595, 0.1417], ["Ag", "4a", 0, 0, 0.25], ["Au", "8h", 0.3652, 0.8652, 0]], "relaxed_in": "r²SCAN", "starting_structure": "a calculated one from the Alexandria database"}, "values": {"filled_shells": {"Y 4d": {"electrons_per_atom": 2.1, "centre_eV": -1.68, "lower_mark_eV": -5.2, "upper_mark_eV": -0.2}, "Ag 4d": {"electrons_per_atom": 9.7, "centre_eV": -4.9, "lower_mark_eV": -5.2, "upper_mark_eV": -4.8}, "Au 5d": {"electrons_per_atom": 9.5, "centre_eV": -5.27, "lower_mark_eV": -5.7, "upper_mark_eV": -4.7}}, "states_at_the_fermi_level_per_eV_per_atom": 0.91, "mean_states_per_eV_per_atom_in_ranges_from_the_fermi_level": {"−1.5 to 0 eV": 0.7, "−0.3 to 0 eV": 0.99, "0 to 0.3 eV": 0.91, "0 to 1.5 eV": 1.14}, "shares_at_the_fermi_level_percent": {"Y 4d": 76, "Au 5d": 2, "Ag 4d": 1, "the rest": 21}, "states_at_the_fermi_level_per_eV_per_atom_of_its_element": {"Y 4d": 1.11, "Ag 4d": 0.051, "Au 5d": 0.076}}, "ground_state": {"method": "r²SCAN", "program": "our DFT code", "energy_above_hull_meV_per_atom": 65, "magnetic_order": "ferromagnetic"}, "notes_on_the_results": {"notes": ["Within 1.5 eV of the Fermi level the density of states, per eV and atom and averaged over about 0.1 eV, is highest (1.91) at +1.00 eV. It stays above half of that from +0.48 to +1.48 eV. Within 1.5 eV of the Fermi level it is lowest (0.35) at −1.30 eV.", "The remaining notes are on the crystal's structure and ground state.", "DFT often gives a metal weak moments that the real one lacks, so this one's may not be real."]}, "run_times": {"this_property": ["Our DFT code, r²SCAN single point with density of states (16 atoms, 6×6×6 k-mesh, 11×11×11 k-mesh for the density of states, spin-polarised): 3.3 min on 16 vCPUs (Intel Xeon)."]}}